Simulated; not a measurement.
{"formula": "LiHgGaF6", "space_group": "P-31c", "property": "refractive index and optical absorption", "method": {"name": "r²SCAN by independent particles, moved to HSE06's gap, without excitons, local fields, phonons or spin–orbit coupling", "program": "dft", "known_error": "In our tests on 54 crystals with direct gaps over 1.2 eV, it missed the refractive index measured below the gap by 3% on average, while Abbe numbers were about a quarter too high, and absorption near the edge was often only half the measured."}, "notes": ["If p, d or f levels of Hg form a band edge, spin–orbit coupling mixes them, which can brighten a weak or forbidden transition, though not one that parity forbids.", "The onsets rest on HSE06's gap, which is too narrow in such halides, and leave out excitons, which lower a real edge and so take back part of that error. In our tests on five, that gap lay from 1.5 eV under the measured edge of absorption to 0.3 above it.", "The remaining notes are on the crystal's structure and ground state.", "The gap of a halide in r²SCAN is typically 25 to 35% too narrow, by our tests.", "With spin–orbit coupling a gap in r²SCAN is usually too narrow, so it needn't be nearer the real one than the gap without."], "caution": "Some of these results are doubtful; see the notes after them.", "values": {"refractive_index_at_long_wavelengths": 1.54, "electronic_permittivity": 2.39, "refractive_index_at_589_nm": 1.56, "birefringence_at_long_wavelengths": 0.005, "birefringence_at_589_nm": 0.006, "abbe_number": 55, "onset_of_direct_absorption_at_1_per_μm_eV": 5.45, "onset_above_band_gap_eV": 0.7, "onset_of_direct_absorption_at_10_per_μm_eV": 6.25, "direct_absorption_at_589_nm_per_μm": 0, "efficiency_of_an_ideal_solar_cell_0.5_μm_thick_by_direct_absorption_percent": 0.0}, "structure": {"cell": {"a": 5.111, "c": 9.764}, "sites": [["Li", "2c", "1/3", "2/3", 0.25], ["Hg", "2b", 0, 0, 0], ["Ga", "2d", "2/3", "1/3", 0.25], ["F", "12i", 0.0156, 0.3712, 0.6416]], "relaxed_in": "r²SCAN", "starting_structure": "a calculated one from the Alexandria database"}, "ground_state": {"method": "r²SCAN", "program": "dft", "energy_above_hull_meV_per_atom": 0, "magnetic_order": "none"}, "notes_on_the_results": {"notes": ["Every transition is moved up by 1.40 eV, which makes the least direct gap 4.75 eV, as in HSE06. That is also its band gap.", "The transition across r²SCAN's least direct gap, at Γ, is forbidden or nearly so: its Kane energy 2|p|²/m is under 0.01 eV. The first transition at that point whose mean Kane energy is 1 eV or more lies 1.24 eV higher.", "Direct absorption that is under 1 per μm, but can still matter in a thick piece, begins at the least direct gap of 4.75 eV.", "The polarisations' onsets lie close together: their spread, from where one reaches 1 per μm to where all do, is 0.04 eV.", "Up to 12 eV, the mean ε₂, smoothed by 0.1 eV, has peaks of 1.1 at 6.7 eV, 1.8 at 7.9 eV, 1.0 at 9.9 eV and 0.87 at 11.2 eV.", "Spin–orbit coupling, which is left out, narrows the least direct gap by 0.12 eV, and may move the onsets by as much."]}, "run_times": {"this_property": ["HSE06 single point with band energies (18 atoms, 32 k-points, bands at 2 k-points): 27 s on 16 vCPUs (Intel Xeon).", "r²SCAN single point with independent-particle optics (18 atoms, 75 k-points, 128 bands, k·p interpolation between the k-points): 60 s on 4 vCPUs (Intel Xeon).", "r²SCAN single point with independent-particle optics (18 atoms, 75 k-points, 1 k-point for the optics, 28 empty bands): 16 s on 4 vCPUs (Intel Xeon).", "Together these used 12 vCPU-minutes."]}}